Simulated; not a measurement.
{"formula": "Ca3Ni3Si2", "space_group": "Pnma", "property": "plasma frequency and Fermi velocity", "method": {"name": "r²SCAN", "program": "The DFT code and BoltzTraP2 26.3.1", "known_error": "In our tests on 28 metals, its plasma frequencies missed the measured ones by 13% in the median and were mostly too high, most of all in the magnets Fe and FeSn, at 1.7 and 2.6 times the measured."}, "notes": ["BoltzTraP2 interpolated the bands from 414 irreducible k-points. The sums over the Fermi surface are at 300 K, without spin–orbit coupling. The plasma frequency is Drude's, unscreened. All electrons are taken to have one mean free path λ, which isn't calculated. Correlations that make electrons heavier are left out."], "structure": {"cell": {"a": 9.207, "b": 3.921, "c": 18.062}, "sites": [["Ca", "4c", 0.1078, 0.25, 0.0703], ["Ca", "4c", 0.1241, 0.25, 0.6833], ["Ca", "4c", 0.1437, 0.25, 0.4312], ["Ni", "4c", 0.3057, 0.25, 0.8076], ["Ni", "4c", 0.3747, 0.25, 0.3142], ["Ni", "4c", 0.4437, 0.25, 0.6926], ["Si", "4c", 0.1251, 0.25, 0.2502], ["Si", "4c", 0.1246, 0.25, 0.8909]], "relaxed_in": "r²SCAN", "starting_structure": "a measured one from the Crystallography Open Database"}, "values": {"plasma_frequency_eV": 2.27, "rms_fermi_velocity_1e5_m_per_s": 2.73, "resistivity_times_mean_free_path_1e-16_ohm_m2": 28.2, "lowest_plasma_frequency_eV": 1.14, "highest_plasma_frequency_eV": 3.18, "resistivity_times_mean_free_path_along_best_axis_1e-16_ohm_m2": 14.8, "resistivity_times_mean_free_path_along_worst_axis_1e-16_ohm_m2": 89.8}, "ground_state": {"method": "r²SCAN", "program": "dft", "energy_above_hull_meV_per_atom": 0, "magnetic_order": "none"}, "notes_on_the_results": {"notes": ["The plasma frequency is 3.18 eV along b, 2.00 along a and 1.14 along c, with a root mean square of 2.27. On their own k-mesh, these sums have 0.54 states per eV and atom at the Fermi level.", "The resistivity times λ is 14.8 × 10⁻¹⁶ Ω m² along b, 36.0 along a and 89.8 along c, with a harmonic mean of 28.2."]}, "run_times": {"this_property": ["r²SCAN single point with band energies, 7 runs (32 atoms, 80 k-points): from 34 s (bands at 32 k-points) to 3.7 min (bands at 320 k-points) on 16 vCPUs, summing to 13 min.", "BoltzTraP2, band interpolation and Boltzmann transport, 4 runs (32 atoms, 16 bands): from 2 s (32 irreducible k-points) to 4 s (414 irreducible k-points) on 4 vCPUs (AMD EPYC), summing to 12 s.", "Together these used 3.4 vCPU-hours."]}}